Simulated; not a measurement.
{"formula": "Sr2AgNpS5", "space_group": "Cmc2_1", "property": "band gap", "method": {"name": "HSE06, without phonons or spin–orbit coupling", "program": "dft", "known_error": "We have no test on such magnets, and in our tests on four magnetic dioxides of actinides HSE06 missed the measured gap by 0.3 eV on average."}, "notes": ["Spin–orbit coupling, which is left out, splits a partly filled f shell, and may change this gap markedly.", "Coordinates of k are in the reciprocal axes of the conventional cell.", "The remaining notes are on the crystal's structure and ground state.", "A partly filled 5f shell has several states in r²SCAN, and a calculation can end in one that is up to 0.1 eV per atom above the lowest, with another gap and another ranking of the magnetic orders.", "The ground state's moments on neptunium are the spins alone, without the orbital moments that spin–orbit coupling brings. The real moments on neptunium, and their order, may be quite different, or they may vanish.", "r²SCAN puts the filled 5f levels of neptunium too high and the empty ones too low, so the real gap may be much wider than r²SCAN's.", "r²SCAN can choose the wrong magnetic order, or give one to a crystal that really has none."], "caution": "Some of these results are doubtful; see the notes after them.", "values": {"band_gap_eV": 0.81, "gap_type": "indirect", "valence_top_at": "zone-boundary point k = (0, 1, 0)", "conduction_bottom_at": "zone-boundary point k = (0.5, 0.5, 0)", "least_direct_gap_eV": 0.86, "least_direct_gap_at": "zone-boundary point k = (0, 1, 0)", "band_gap_with_spin_orbit_eV": null}, "structure": {"cell": {"a": 4.075, "b": 17.176, "c": 12.569}, "sites": [["Ag", "4a", 0, 0.0581, 0], ["Sr", "4a", 0, 0.3786, 0.129], ["Sr", "4a", 0, 0.3973, 0.7583], ["Np", "4a", 0, 0.2906, 0.4221], ["S", "4a", 0, 0.0036, 0.6754], ["S", "4a", 0, 0.1409, 0.4383], ["S", "4a", 0, 0.2036, 0.0642], ["S", "4a", 0, 0.218, 0.7807], ["S", "4a", 0, 0.4344, 0.385]], "relaxed_in": "r²SCAN", "starting_structure": "a calculated one from the Alexandria database"}, "ground_state": {"method": "r²SCAN", "program": "dft", "energy_above_hull_meV_per_atom": 69, "band_gap_eV": 0.55, "band_gap_with_spin_orbit_eV": 0.38, "magnetic_order": "antiferromagnetic"}, "notes_on_the_results": {"notes": ["The moments change markedly in HSE06: one on Np is 2.50 μB and has turned over, against 2.47 μB in r²SCAN.", "HSE06 with spin–orbit coupling isn't set up here for magnets. The change that the coupling makes in r²SCAN would leave a gap of 0.64 eV, but what it does to this partly filled shell there needn't hold in HSE06."]}, "run_times": {"this_property": ["HSE06 single point with band energies, 2 runs (18 atoms, 20 k-points, bands at 4 k-points, spin-polarised): 22 to 27 min each on 16 vCPUs (Intel Xeon).", "PBEsol+U single point, 2 runs (18 atoms, 10 k-points, spin-polarised): 47 s to 4.3 min each on 4 vCPUs (Intel Xeon).", "PBEsol+U search for the lowest filling of the orbitals (18 atoms, 10 k-points, spin-polarised, light settings): 3.1 min on 4 vCPUs (Intel Xeon).", "Together these used 14 vCPU-hours."]}}